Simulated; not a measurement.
{"formula": "ScIr4Al3", "space_group": "P4/mmm", "property": "plasma frequency and Fermi velocity", "method": {"name": "r²SCAN", "program": "The DFT code and BoltzTraP2 26.3.1", "known_error": "In our tests on 28 metals, its plasma frequencies missed the measured ones by 13% in the median and were mostly too high, most of all in the magnets Fe and FeSn, at 1.7 and 2.6 times the measured."}, "notes": ["BoltzTraP2 interpolated the bands from 1088 irreducible k-points. The sums over the Fermi surface are at 300 K, without spin–orbit coupling. The plasma frequency is Drude's, unscreened. All electrons are taken to have one mean free path λ, which isn't calculated. Correlations that make electrons heavier are left out."], "structure": {"cell": {"a": 4.291, "c": 6.148}, "sites": [["Sc", "1a", 0, 0, 0], ["Ir", "4i", 0, 0.5, 0.2606], ["Al", "1b", 0, 0, 0.5], ["Al", "1c", 0.5, 0.5, 0], ["Al", "1d", 0.5, 0.5, 0.5]], "relaxed_in": "r²SCAN", "starting_structure": "a calculated one from the Alexandria database"}, "values": {"plasma_frequency_eV": 3.29, "rms_fermi_velocity_1e5_m_per_s": 5.79, "resistivity_times_mean_free_path_1e-16_ohm_m2": 30.4, "lowest_plasma_frequency_eV": 3.13, "highest_plasma_frequency_eV": 3.37, "resistivity_times_mean_free_path_along_best_axis_1e-16_ohm_m2": 26.1, "resistivity_times_mean_free_path_along_worst_axis_1e-16_ohm_m2": 33.1}, "ground_state": {"method": "r²SCAN", "program": "dft", "energy_above_hull_meV_per_atom": 0, "magnetic_order": "none"}, "notes_on_the_results": {"notes": ["The plasma frequency is 3.37 eV in the ab plane and 3.13 along c, with a root mean square of 3.29. On their own k-mesh, these sums have 0.17 states per eV and atom at the Fermi level.", "The resistivity times λ is 33.1 × 10⁻¹⁶ Ω m² in the ab plane and 26.1 along c, with a harmonic mean of 30.4."]}, "run_times": {"this_property": ["r²SCAN single point with band energies, 2 runs (8 atoms, 392 k-points): 11 s (bands at 75 k-points) and 14 s (bands at 180 k-points) on 4 vCPUs (AMD EPYC).", "r²SCAN single point with band energies, 5 runs (8 atoms, 392 k-points): from 7 s (bands at 320 k-points) to 14 s (bands at 1,088 k-points) on 16 vCPUs (AMD EPYC), summing to 47 s.", "BoltzTraP2, band interpolation and Boltzmann transport, 4 runs (8 atoms, 7 bands): from 11 s (432 irreducible k-points) to 20 s (1,088 irreducible k-points) on 4 vCPUs (AMD EPYC), summing to 58 s.", "Together these used 18 vCPU-minutes."]}}